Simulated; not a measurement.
{"formula": "CaHfGeO5", "space_group": "C2/c", "property": "dielectric response", "method": {"name": "r²SCAN perturbation theory, at 0 K", "program": "dft", "known_error": "In our tests against measurements, in r²SCAN, electronic permittivities under 5, in transition metals' compounds, were typically 10% off (4 crystals), and static ones from 20 to 40 were 16% off (20, mostly measured at room temperature)."}, "notes": ["The indices and the reflectance, at normal incidence, hold well below the gap and above the vibrations, and the polarisability is by Clausius and Mossotti's relation. A single permittivity is a mean over directions, and the single index and the reflectance follow from the mean electronic permittivity. The principal indices are listed lowest first, and the birefringence is their spread.", "Tensors have x along a and y in the plane of a and b, and a Born tensor is that of the atom at its site's listed position, with a row for each direction of the field. An element's sites are numbered in the structure's order.", "The listed frequencies are harmonic, at Γ and transverse, with each degenerate set given once, and a negative one is imaginary. Stability away from Γ wasn't calculated.", "The values leave out spin–orbit coupling.", "The remaining notes are on the crystal's structure and ground state.", "The gap in r²SCAN is typically 20 to 30% too narrow, by our tests."], "caution": "Some of these results are doubtful; see the notes after them.", "values": {"static_permittivity": 21.5, "electronic_permittivity": 3.53, "ionic_permittivity": 18.0, "refractive_index": 1.88, "principal_refractive_indices": [1.842, 1.888, 1.902], "birefringence": 0.06, "reflectance_below_the_gap": 0.093, "electronic_polarisability_Å3_per_formula_unit": 11.6, "static_permittivity_tensor": [[18.9, 0, -9.6], [0, 11.8, 0], [-9.6, 0, 33.8]], "electronic_permittivity_tensor": [[3.4, 0, -0.04], [0, 3.56, 0], [-0.04, 0, 3.61]], "born_charges_e": [{"site": "Ca", "mean": 2.48, "tensor": [[2.47, 0, 0.15], [0, 2.8, 0], [0.1, 0, 2.18]]}, {"site": "Hf", "mean": 5.34, "tensor": [[5.08, 0.09, -0.64], [0.27, 4.9, 0.16], [0.11, 0.51, 6.03]]}, {"site": "Ge", "mean": 3.4, "tensor": [[3.22, 0, 0.46], [0, 3.73, 0], [-0.19, 0, 3.25]]}, {"site": "O1", "mean": -2.69, "tensor": [[-1.79, 0, 1.21], [0, -2.21, 0], [1.15, 0, -4.08]]}, {"site": "O2", "mean": -2.11, "tensor": [[-1.83, 0.3, 0.16], [0.14, -2.61, -0.67], [0.12, -0.69, -1.88]]}, {"site": "O3", "mean": -2.16, "tensor": [[-2.66, -0.55, -0.75], [-0.64, -2.0, -0.3], [-0.71, -0.36, -1.81]]}], "infrared_active_frequencies_cm-1": [51, 97, 98, 141, 180, 184, 197, 210, 221, 229, 238, 272, 277, 344, 365, 374, 408, 434, 475, 544, 696, 719, 748, 817], "permittivity_that_each_adds": [8.38, 0.13, 0.01, 1.08, 0.91, 0.03, 1.03, 0.92, 0.31, 1.06, 0.06, 0.55, 0.19, 0.98, 0.44, 0.21, 0.0, 0.29, 0.06, 0.68, 0.23, 0.26, 0.15, 0.0], "other_optical_frequencies_cm-1": [-10, 107, 140, 141, 192, 216, 243, 264, 280, 328, 330, 412, 432, 438, 475, 516, 710, 734, 751, 844, 870], "highest_polar_longitudinal_frequency_cm-1": 843}, "structure": {"cell": {"a": 6.829, "b": 9.104, "c": 7.44, "beta": 113.41}, "sites": [["Ca", "4e", 0, 0.3295, 0.25], ["Hf", "4a", 0, 0, 0], ["Ge", "4e", 0, 0.6788, 0.25], ["O", "4e", 0, 0.0838, 0.25], ["O", "8f", 0.1112, 0.2104, 0.6212], ["O", "8f", 0.1796, 0.4425, 0.9179]], "relaxed_in": "r²SCAN", "starting_structure": "a calculated one from the Alexandria database"}, "ground_state": {"method": "r²SCAN", "program": "dft", "energy_above_hull_meV_per_atom": 0, "magnetic_order": "none"}, "notes_on_the_results": {"notes": ["Of the 18.0 that the ions add to the mean permittivity, 8.38 comes from the vibration at 51 cm⁻¹ (kinetic energy 81% Ca and 12% Hf).", "The lowest optical vibration's kinetic energy is 72% Ca and 23% O, and the highest one's 93% O.", "The lowest frequency is too near zero to tell whether the crystal would distort, since for such a vibration a real one under 23 cm⁻¹ can't be told from an imaginary one.", "By site, the lowest vibration's kinetic energy is 72% Ca and 15% O3.", "The structure's symmetry forbids piezoelectricity."]}, "run_times": {"this_property": ["r²SCAN DFPT Γ-point phonons, permittivity and Born charges with their ground state (16 atoms, 45 k-points, further k-points of its own for the field's response): 36 s on 16 vCPUs (AMD EPYC)."]}}